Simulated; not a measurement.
{"formula": "Co3Si2O5(OH)4", "space_group": "P31m", "property": "band gap", "method": {"name": "HSE06, without phonons or spin–orbit coupling", "program": "dft", "known_error": "In our tests on 44 magnetic insulators of 3d metals, HSE06 missed the measured gap, mostly an edge of absorption, by 0.7 eV on average, and was usually too wide."}, "notes": ["Whether the gap is direct is judged in the zone of the magnetic cell, which is twice as large as the crystal's primitive cell and folds its bands.", "Excitations within a partly filled d shell can absorb light far below this gap.", "The remaining notes are on the crystal's structure and ground state.", "r²SCAN+U+rVV10 can choose the wrong magnetic order, or give one to a crystal that really has none."], "values": {"band_gap_eV": 4.05, "gap_type": "direct", "least_direct_gap_eV": 4.05, "sizes_of_the_largest_moments_within_atomic_spheres_μB": {"Co": 2.61}}, "structure": {"cell": {"a": 5.318, "c": 7.288}, "sites": [["Co", "3c", 0.3339, 0, 0], ["H", "1a", 0, 0, 0.2835], ["H", "3c", 0.656, 0, 0.7274], ["Si", "2b", "1/3", "2/3", 0.3844], ["O", "1a", 0, 0, 0.1515], ["O", "2b", "1/3", "2/3", 0.1657], ["O", "3c", 0.511, 0, 0.4666], ["O", "3c", 0.6632, 0, 0.8595]], "relaxed_in": "r²SCAN+U+rVV10 (U = 2.3 eV on Co)", "starting_structure": "a calculated one from the Open Quantum Materials Database"}, "ground_state": {"method": "r²SCAN+U+rVV10", "program": "dft", "energy_above_hull_meV_per_atom": 0, "band_gap_eV": 3.11, "magnetic_order": "antiferromagnetic"}, "run_times": {"this_property": ["HSE06 single point with band energies (36 atoms, 12 k-points, bands at 4 k-points, spin-polarised): 3.2 min on 16 vCPUs (Intel Xeon)."]}}